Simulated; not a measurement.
{"formula": "CoNi", "space_group": "C2/m", "property": "magnetic moments under pressure", "method": {"name": "r²SCAN, from cells of slightly less and more volume with the shape and atoms relaxed, at 0 K", "program": "dft", "known_error": "In our tests of r²SCAN on three strongly magnetic metals, the net moment's fall with pressure was within 12% of the measured one in two of them, but three times too small in YFe₂, and in 29 crystals whose d ln m/d ln V was 1 or more, another meta-GGA found no magnetic order in half, and typically differed by a factor of two in the rest."}, "notes": ["The remaining notes are on the crystal's structure and ground state.", "r²SCAN puts the magnetic metals Cr, Fe and Co too low in energy beside many of their compounds, so one that has been made can seem unstable, most of all where that element is among its competing phases.", "r²SCAN can give a metal moments that are too large, or that the real one lacks, and can choose the wrong order."], "values": {"log_moment_slope_with_log_volume": 0.52, "hydrostatic_bulk_modulus_GPa": 219}, "structure": {"cell": {"a": 9.107, "b": 2.441, "c": 4.335, "beta": 118.25}, "sites": [["Co", "4i", 0.1239, 0, 0.2855], ["Ni", "4i", 0.3758, 0, 0.2137]], "relaxed_in": "r²SCAN", "starting_structure": "a calculated one from the Alexandria database"}, "ground_state": {"method": "r²SCAN", "program": "dft", "energy_above_hull_meV_per_atom": 34, "magnetic_order": "ferromagnetic"}, "notes_on_the_results": {"notes": ["With 2% less and more volume (steps of 0.02 in ln V), and the shape and atoms relaxed, in the same magnetic order, the pressure changes by +4.61 and −4.17 GPa, which is a bulk modulus of 219 GPa. Each 1% of volume changes a by 0.34%, b by 0.29% and c by 0.37%, and the angles too.", "The integral of the spin density's size, which is 1.54 μB per atom, changes by −1.05% when squeezed and by +1.04% when stretched, so d ln m/d ln V is 0.52. The net moment changes by −0.023 and +0.023 μB per formula unit.", "The remaining notes are on the crystal's structure and ground state.", "The crystal lies 34 meV per atom above another structure of this formula, one from our own calculations in space group Pmma."]}, "run_times": {"this_property": ["r²SCAN relaxation in a fixed cell, 9 runs (4 atoms, 5,184 k-points, spin-polarised): from 24 s (1 step) to 50 s (3 steps) on 16 vCPUs (AMD EPYC), summing to 5.6 min."]}}